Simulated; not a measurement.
{"formula": "Sr2Ag3InGa4", "space_group": "P-4m2", "property": "optical response and colour of a metal", "method": {"name": "r²SCAN", "program": "dft", "known_error": "In our tests on 21 metals, its reflectance near 633 nm missed the measured one by 4 percentage points in the median, but by 19 to 28 in copper, TiN and AuAl₂, and in an earlier test by 38 in VN."}, "notes": ["The spectrum is that of independent particles, without local fields or spin–orbit coupling. The free electrons' damping isn't calculated, but taken as 0.1 eV. The transitions between bands are smeared by 0.1 eV, and their lifetimes, which would smooth peaks and dips, are left out.", "A reflectance is a flat surface's at normal incidence, and the colour is that of its mirror reflection in daylight. They and ε are means over polarisations. The film is free-standing and has that mean ε, and the sunlight is AM1.5G. The sphere is far smaller than the wavelength, and a value for a range is a mean over photon energy. The dip is the lowest clear local minimum from 390 to 750 nm, and its place is only rough.", "r²SCAN puts the filled d bands of Ag too high, so any transitions from them begin too low, in a true metal by some tenths of an eV.", "The lowest plasmon is taken as the first energy at which ε₁ rises through zero with an ε₂ under 2, or under 5 if that zero is sharp. The strongest peak of energy loss can lie far higher. Over 8 eV ε₁ often grazes zero, so the plasmon can be many eV wide, and another zero could have counted. Its energy hasn't been tested against measurement."], "values": {"unscreened_plasma_energy_of_free_electrons_eV": 5.25, "least_unscreened_plasma_energy_over_polarisations_eV": 4.11, "polarisation_of_plasmon_and_onset": "across c", "lowest_plasmon_eV": 11.62, "interband_onset_eV": null, "reflectance_percent": {"450 nm": 48, "550 nm": 60, "633 nm": 66, "650 nm": 67}, "permittivity_at_633_nm": {"ε1": -9.9, "ε2": 13}, "dip_in_reflectance": {"wavelength_nm": 410, "reflectance_percent": 45}, "interband_ε2": {"0.5 eV": 89, "0.75 eV": 46, "1 eV": 29, "1.25 eV": 20, "1.5 eV": 17, "2 eV": 12, "3 eV": 8.9, "5 eV": 4.5}, "plasmonic_quality_−ε1/ε2_at_633_nm": 0.75, "colour_CIELAB": {"L*": 82, "a*": -1, "b*": 11, "C*": 11}, "sunlight_absorbed_by_an_opaque_piece_percent": 32, "daylight_through_a_10_nm_film_percent": 34, "width_of_hyperbolic_range_eV": 0.0, "absorption_of_a_small_sphere_in_water_um2_per_um3": {"400 to 700 nm": 25, "700 to 1350 nm": 4.9}, "mean_interband_ε2_from_800_to_2500_nm": 36}, "structure": {"cell": {"a": 4.458, "c": 11.248}, "sites": [["Sr", "2g", 0, 0.5, 0.256], ["Ag", "1a", 0, 0, 0], ["Ag", "2g", 0, 0.5, 0.6276], ["In", "1b", 0.5, 0.5, 0], ["Ga", "1c", 0.5, 0.5, 0.5], ["Ga", "1d", 0, 0, 0.5], ["Ga", "2g", 0, 0.5, 0.8572]], "relaxed_in": "r²SCAN", "starting_structure": "a calculated one from the Alexandria database"}, "ground_state": {"method": "r²SCAN", "program": "dft", "energy_above_hull_meV_per_atom": 40, "magnetic_order": "none"}, "notes_on_the_results": {"notes": ["The free electrons' plasma energy is 5.25 eV (5.7 across c and 4.1 along c). The plasmon is given for light polarised across c, where the crystal conducts best. With the transitions between bands, the lowest plasmon lies at 11.62 eV, where that polarisation's ε₁ rises through zero and ε₂, with the free electrons' part, is 0.75.", "Up to 8 eV, the mean ε₂ of the transitions between bands has a local peak of 10 at 3.2 eV. For light polarised across c, the ε₂ of the transitions between bands is already over 1 at 0.3 eV, the lowest energy that is looked at, so no onset is given. A clear window, in which it stays under 1 just above the plasmon, is looked for only where the plasmon lies under 5 eV.", "The absorption of a small sphere of it in water has no strong, clear peak between 0.5 and 5 eV, but rises to 116 μm² per μm³ by 5 eV. The sphere's plasmon needs ε₁ near −3.5 and a small ε₂.", "From 2.72 eV to 3.15 eV, ε₁ is negative for one polarisation and positive for another, and that is the widest of several such stretches. But to count as hyperbolic it has to be larger in size than ε₂ in both, and no such range is 0.05 eV wide. Within that stretch it comes nearest at 2.88 eV, where ε is −3.9 + 8.3i across c and 1.7 + 8.0i along c."]}, "run_times": {"this_property": ["r²SCAN single point with independent-particle optics (10 atoms, 256 k-points, 128-point k-mesh for the optics, 148 bands, k·p interpolation between the k-points): 96 s on 4 vCPUs (AMD EPYC)."]}}